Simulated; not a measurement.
{"formula": "CaAuIn", "space_group": "P6_3/mmc", "property": "orbital make-up of the electronic states", "method": {"name": "r²SCAN, with Löwdin's projections of the states", "program": "our DFT code", "known_error": "In our tests on 61 crystals, our DFT code and VASP agreed within 0.05 eV on a centre and 1 point on a share nine times in ten, but another choice of orbitals often changes a share by 10 to 60% of itself, and typically moves a centre by 0.1 eV, or by 0.3 for an early metal's d and 0.7 for a metal's p."}, "notes": ["Our DFT code projects the states on free atoms' orbitals, made orthogonal by Löwdin's method, and our own script averages over energy, so counts and shares are approximate.", "A shell's centre is the mean energy of the middle 80% of its filled states, over all its element's atoms, and its marks are the means around their 10% and 90% points. Its count includes its share of the bonds, so a formally empty shell has one too.", "Energies are from the Fermi level, and states are counted down to −12 eV, or −17 for In 5s and In 5p. A shell may have gaps between its marks, so its centre is a mean and needn't be a level. Weight in a distant band can pull a mark far out, and the centre too.", "Densities of states are of both spins, and are converged to about 5%, except beside narrow peaks and in dips. Those at the Fermi level are averaged over about 0.1 eV, so beside a steep edge they take in its tail.", "The rest of the states lies in shells that aren't named, such as most elements' outer s, or in no orbital, as between the atoms. Most metals' empty p shells aren't projected on, so their neighbours' counts and shares take in part of that weight.", "The empty d shell of Ca is projected on for the shares, and not for the counts.", "The d shell of Ca is wide enough to take in part of the neighbours' states, so its weight at the Fermi level can be too high.", "These states are calculated without spin–orbit coupling, which would split Au 5d and In 5p."], "structure": {"cell": {"a": 4.819, "c": 7.066}, "sites": [["Ca", "2a", 0, 0, 0], ["Au", "2c", "1/3", "2/3", 0.25], ["In", "2d", "1/3", "2/3", 0.75]], "relaxed_in": "r²SCAN", "starting_structure": "a calculated one from the Open Quantum Materials Database"}, "values": {"filled_shells": {"Au 5d": {"electrons_per_atom": 9.7, "centre_eV": -4.64, "lower_mark_eV": -5.3, "upper_mark_eV": -3.9}, "In 5s": {"electrons_per_atom": 1.5, "centre_eV": -5.52, "lower_mark_eV": -7.5, "upper_mark_eV": -1.9}, "In 5p": {"electrons_per_atom": 2.8, "centre_eV": -2.17, "lower_mark_eV": -5.3, "upper_mark_eV": -0.3}}, "states_at_the_fermi_level_per_eV_per_atom": 0.42, "mean_states_per_eV_per_atom_in_ranges_from_the_fermi_level": {"−1.5 to 0 eV": 0.46, "−0.3 to 0 eV": 0.43, "0 to 0.3 eV": 0.4, "0 to 1.5 eV": 0.36}, "shares_at_the_fermi_level_percent": {"In 5p": 52, "Ca 3d": 29, "Au 5d": 6, "In 5s": 3, "the rest": 10}, "states_at_the_fermi_level_per_eV_per_atom_of_its_element": {"Ca 3d": 0.36, "Au 5d": 0.073, "In 5s": 0.031, "In 5p": 0.65}}, "ground_state": {"method": "r²SCAN", "program": "our DFT code", "energy_above_hull_meV_per_atom": 43, "magnetic_order": "none"}, "notes_on_the_results": {"notes": ["Within 1.5 eV of the Fermi level the density of states, per eV and atom and averaged over about 0.1 eV, is highest (0.63) at −0.50 eV. It stays above half of that from −1.23 to +0.72 eV. Within 1.5 eV of the Fermi level it is lowest (0.27) at the lower end of that range.", "The remaining notes are on the crystal's structure and ground state.", "The crystal lies 43 meV per atom above another structure of this formula, a measured one (COD 1510059) in space group Pnma."]}, "run_times": {"this_property": ["Our DFT code, r²SCAN single point with density of states, 2 runs (6 atoms, 405 k-points, 2,560-point k-mesh for the density of states): 35 to 37 s each on 4 vCPUs (Intel Xeon).", "Of these, the runs added for the analysis of the shells (methods run: r²SCAN) used 2.3 vCPU-minutes.", "Of these, the runs added for the analysis of the Fermi level (methods run: r²SCAN) used 2.5 vCPU-minutes.", "A calculation may also rest on runs that weren't added for it."]}}